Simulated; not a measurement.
{"formula": "Ba2FeV2O9", "space_group": "P2_1/m", "property": "lattice thermal conductivity", "of": {"temperature_K": 300}, "method": {"name": "harmonic phonons by finite displacements in r²SCAN+U", "program": "Our DFT code for the forces and phonopy 4.13 for the interpolation, with our own scripts for the force constants and sums", "known_error": "In our tests of r²SCAN, 11 of 136 crystals with a measured structure had an imaginary mode, and in 7 crystals whose lowest mode was at 20i to 73i cm⁻¹, VASP's lay within 9 cm⁻¹ of it."}, "notes": ["Wavevectors q are in the reciprocal axes of the conventional cell.", "The remaining notes are on the crystal's structure and ground state.", "In our tests on oxides, the gap in r²SCAN with a U missed measured ones by 0.5 eV on average, and was about as often too wide as too narrow.", "r²SCAN+U can choose the wrong magnetic order, or give one to a crystal that really has none."], "caution": "Some of these results are doubtful; see the notes after them.", "structure": {"cell": {"a": 8.451, "b": 5.824, "c": 9.323, "beta": 114.34}, "sites": [["Ba", "2e", 0.293, 0.25, 0.4064], ["Ba", "2e", 0.7005, 0.25, 0.2299], ["Fe", "2a", 0, 0, 0], ["V", "2e", 0.5795, 0.25, 0.8054], ["V", "2e", 0.99, 0.25, 0.6851], ["O", "2e", 0.1241, 0.25, 0.5953], ["O", "2e", 0.1433, 0.25, 0.0676], ["O", "2e", 0.4793, 0.25, 0.9261], ["O", "2e", 0.7843, 0.25, 0.5511], ["O", "2e", 0.8125, 0.25, 0.918], ["O", "4f", 0.0252, 0.4995, 0.8008], ["O", "4f", 0.4889, 0.5177, 0.3134]], "relaxed_in": "r²SCAN+U (U = 2.5 eV on Fe and 1 eV on V)", "starting_structure": "a calculated one from the Alexandria database"}, "values": {"conductivity_W_per_m_K": null}, "ground_state": {"method": "r²SCAN+U", "program": "our DFT code", "energy_above_hull_meV_per_atom": 43, "magnetic_order": "ferromagnetic", "kind_of_order_is_decided_in_this_method": false}, "notes_on_the_results": {"notes": ["No conductivity was calculated, since the Boltzmann equation needs every phonon to be real.", "There are imaginary modes at 4 of the 8 wavevectors that were calculated. The lowest calculated mode is 40i cm⁻¹ at q = (0, 0, 1/2). It has 54% of its kinetic energy on Ba and 42% on O, and moves the atoms mostly along b. O moves furthest. So the crystal would distort at 0 K, unless zero-point motion prevents it. Heat can make such a structure stable, which harmonic phonons can't show.", "The remaining notes are on the crystal's structure and ground state.", "The magnetic order is undecided, since the lowest states are too close to rank with confidence."]}, "run_times": {"this_property": ["Our DFT code, r²SCAN+U single point, 222 runs (spin-polarised): from 1.8 min (28 atoms, 192 k-points) to 18 min (56 atoms, 96 k-points) on 16 vCPUs (Intel Xeon), summing to 22 h.", "Our DFT code, PBEsol+U single point, 2 runs (28 atoms, 24 k-points, spin-polarised): 27 to 39 s each on 4 vCPUs (Intel Xeon).", "Our DFT code, PBEsol+U single point, 2 runs (28 atoms, spin-polarised): 23 s (96 k-points) and 36 s (128 k-points) on 16 vCPUs (Intel Xeon).", "Our DFT code, PBEsol+U search for the lowest filling of the orbitals (28 atoms, 9 k-points, spin-polarised, light settings): 2.6 min on 4 vCPUs (Intel Xeon).", "Our DFT code, PBEsol+U relaxation (28 atoms, 48 k-points, spin-polarised, 8 steps): 28 s on 16 vCPUs (Intel Xeon).", "Our DFT code, PBEsol+U single point with band energies, 2 runs (28 atoms, 96 k-points, spin-polarised): 52 s (bands at 20 k-points) and 62 s (bands at 125 k-points) on 16 vCPUs (Intel Xeon).", "Our DFT code, PBEsol+U DFPT permittivity and Born charges with their ground state (28 atoms, 96 k-points, further k-points of its own for the field's response, spin-polarised): 4.2 min on 16 vCPUs (Intel Xeon).", "phonopy, phonon spectrum and thermal properties from given force constants (28 atoms): 8 s on 4 vCPUs (AMD EPYC).", "phonopy, phonon density of states from given force constants (28 atoms): 3 s on 4 vCPUs (AMD EPYC).", "Together these used 362 vCPU-hours."]}}